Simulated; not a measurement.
{"series": "Sb on C's site in diamond, at each charge, as a scatterer of heat", "what_changes": "the charge", "about": "These values are gathered from the members' own records, and the series may have further members that aren't given here. A pair of members is compared in the methods that have both. The methods disagree on it if two put it in opposite orders, each by more than any stated margin, and it's otherwise too close to tell if one is within that margin. Signs are counted likewise. A percentage is null where the mean size is within the margin. Agreement between methods doesn't show that they're right.", "quantities": [{"quantity": "the thermal resistivity that 1e20 defects per cm³ add at 300 K, in m K/kW", "methods_and_checks": ["Each value is from VASP's force constants in that method, our T-matrix for one defect, and phono3py's Boltzmann equation, with our own sum over the three lowest branches. HSE06 and PBEsol take part of their force constants from r²SCAN, so the three aren't independent. Scattering by free carriers is left out, and for dopants that give them the measured added resistivity is typically four times r²SCAN's. For other impurities r²SCAN's is typically off by a factor of 1.6, either way. Both missed our pass mark of 1.5. Defects nearly always lower the conductivity, so the tally of signs says little here."], "members": [{"member": "a charge of +1", "r²SCAN": 1.8, "HSE06": 1.66, "PBEsol": 1.76}, {"member": "a charge of 0", "note": "It's rough in r²SCAN, for a reason that its own record gives.", "r²SCAN": 2.14}]}, {"quantity": "the fall in the conductivity, as a mean over directions, at 300 K with 1e20 defects per cm³, in per cent", "methods_and_checks": ["Each value is from VASP's force constants in that method, our T-matrix for one defect, and phono3py's Boltzmann equation, with our own sum over the three lowest branches. HSE06 and PBEsol take part of their force constants from r²SCAN, so the three aren't independent. Scattering by free carriers is left out, and for dopants that give them the measured added resistivity is typically four times r²SCAN's. For other impurities r²SCAN's is typically off by a factor of 1.6, either way. Both missed our pass mark of 1.5. Defects nearly always lower the conductivity, so the tally of signs says little here."], "members": [{"member": "a charge of +1", "r²SCAN": 80.2, "HSE06": 80.7, "PBEsol": 79.6}, {"member": "a charge of 0", "note": "It's rough in r²SCAN, for a reason that its own record gives.", "r²SCAN": 82.8}]}, {"quantity": "the guest's mean stiffness against being moved alone, as a change in per cent from that of the atom that it replaces", "methods_and_checks": ["Each value is from VASP's force constants in that method, our T-matrix for one defect, and phono3py's Boltzmann equation, with our own sum over the three lowest branches. HSE06 and PBEsol take part of their force constants from r²SCAN, so the three aren't independent. Scattering by free carriers is left out, and for dopants that give them the measured added resistivity is typically four times r²SCAN's. For other impurities r²SCAN's is typically off by a factor of 1.6, either way. Both missed our pass mark of 1.5."], "members": [{"member": "a charge of +1", "r²SCAN": 31.0, "HSE06": 27.0, "PBEsol": 28.0}, {"member": "a charge of 0", "note": "It's rough in r²SCAN, for a reason that its own record gives.", "r²SCAN": 22.0}]}]}